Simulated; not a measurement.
{"formula": "SrLaAgSeS2", "space_group": "Cmcm", "property": "phonon spectrum", "method": {"name": "harmonic phonons by finite displacements in r²SCAN+rVV10", "program": "Our DFT code for the forces and phonopy 4.13 for the interpolation, with our own scripts for the force constants and sums", "known_error": "In our tests of r²SCAN, 11 of 136 crystals with a measured structure had an imaginary mode, and in 7 crystals whose lowest mode was at 20i to 73i cm⁻¹, VASP's lay within 9 cm⁻¹ of it."}, "notes": ["The force constants are from frozen waves at 6 distinct wavevectors, on a superlattice that is at least 8 Å across.", "The LO–TO splitting is from Born charges and ε∞ found by perturbation theory in our DFT code with r²SCAN.", "The optical frequencies at Γ are without the shift of the longitudinal modes.", "The zone's boundary is listed only where a wave doubles the cell.", "The dispersion's lines are in the reciprocal axes of the conventional cell, and run from Γ up to the wave that doubles the primitive cell. A point with * is interpolated, which is least sure for the lowest branches, and can make a real mode imaginary. At ζ = 0 the longitudinal modes have their shift for that direction. On a superlattice under 10 Å across, a low mode with * can be off by half or more, as one was in our test of HfVGe.", "A negative frequency is an imaginary one.", "Wavevectors q are in the reciprocal axes of the conventional cell. After ≡ comes the shortest equivalent one.", "The remaining notes are on the crystal's structure and ground state.", "r²SCAN+rVV10 puts Cu's and Ag's filled d levels too high, so such a compound's gap is typically 0.6 to 1.1 eV too narrow, and can close."], "caution": "Some of these results are doubtful; see the notes after them.", "values": {"has_imaginary_modes": true, "most_imaginary_frequency_cm-1": -30, "most_imaginary_at": "q = (1, 0, 0) ≡ (0, 1, 0)", "highest_frequency_cm-1": 275, "optical_frequencies_at_gamma_cm-1": [40, 52, 56, 62, 64, 74, 86, 86, 87, 94, 96, 103, 119, 126, 132, 138, 139, 160, 162, 164, 168, 171, 174, 184, 185, 190, 217, 233, 237, 239, 257, 259, 260], "highest_longitudinal_frequency_at_gamma_cm-1": 275, "frequencies_at_zone_boundary_cm-1": {"q = (1, 0, 0) ≡ (0, 1, 0)": [-30, 33, 47, 59, 65, 65, 66, 66, 66, 76, 76, 90, 90, 93, 95, 115, 119, 134, 138, 151, 157, 160, 167, 172, 179, 182, 184, 185, 189, 211, 236, 242, 243, 261, 262, 274], "q = (0, 0, 1/2)": [9, 9, 33, 33, 53, 53, 71, 71, 76, 76, 92, 92, 95, 95, 103, 103, 126, 126, 154, 154, 161, 161, 169, 169, 169, 169, 188, 188, 225, 225, 233, 233, 255, 255, 259, 259], "q = (1, 0, 1/2) ≡ (0, 1, 1/2)": [36, 36, 53, 53, 57, 57, 66, 66, 69, 69, 91, 91, 92, 92, 96, 96, 122, 122, 150, 150, 158, 158, 172, 172, 173, 173, 187, 187, 208, 208, 238, 238, 249, 249, 270, 270], "q = (1/2, 1/2, 0)": [51, 56, 57, 59, 59, 67, 74, 74, 77, 81, 93, 101, 106, 110, 128, 131, 132, 132, 136, 149, 168, 169, 181, 183, 188, 190, 191, 202, 207, 214, 235, 244, 244, 245, 251, 253], "q = (1/2, 1/2, 1/2)": [54, 54, 59, 59, 70, 70, 74, 74, 75, 75, 95, 95, 107, 107, 124, 124, 135, 135, 146, 146, 168, 168, 182, 182, 189, 189, 196, 196, 210, 210, 239, 239, 246, 246, 251, 251]}, "dispersion_cm-1": {"(ζ, 0, 0)": {"ζ = 0": [0, 0, 0, 40, 52, 56, 62, 64, 74, 85, 86, 87, 94, 96, 103, 119, 126, 132, 138, 139, 162, 164, 168, 168, 171, 185, 185, 190, 217, 233, 237, 239, 257, 259, 260, 263], "ζ = 1/2*": [49, 57, 57, 59, 61, 66, 72, 75, 77, 82, 92, 100, 105, 113, 121, 130, 133, 136, 142, 143, 168, 169, 181, 183, 188, 190, 192, 200, 210, 213, 234, 243, 244, 246, 250, 254], "ζ = 1": [-30, 33, 47, 59, 65, 65, 66, 66, 66, 76, 76, 90, 90, 93, 95, 115, 119, 134, 138, 151, 157, 160, 167, 172, 179, 182, 184, 185, 189, 211, 236, 242, 243, 261, 262, 274]}, "(0, ζ, 0)": {"ζ = 0": [0, 0, 0, 40, 52, 56, 62, 64, 74, 86, 87, 87, 94, 96, 103, 119, 127, 138, 139, 144, 161, 162, 164, 168, 174, 185, 185, 187, 190, 217, 237, 239, 257, 258, 260, 275], "ζ = 1/2*": [-18, 30, 35, 42, 55, 58, 63, 65, 71, 79, 85, 90, 92, 95, 102, 110, 131, 136, 138, 144, 159, 161, 165, 171, 176, 184, 184, 186, 189, 214, 235, 241, 250, 259, 263, 274], "ζ = 1": [-30, 33, 47, 59, 65, 65, 66, 66, 66, 76, 76, 90, 90, 93, 95, 115, 119, 134, 138, 151, 157, 160, 167, 172, 179, 182, 184, 185, 189, 211, 236, 242, 243, 261, 262, 274]}, "(0, 0, ζ)": {"ζ = 0": [0, 0, 0, 44, 52, 56, 62, 64, 74, 85, 87, 87, 94, 96, 108, 119, 126, 132, 139, 159, 161, 162, 164, 168, 171, 174, 185, 190, 217, 229, 233, 237, 251, 257, 259, 260], "ζ = 1/4*": [-10, 17, 24, 37, 46, 61, 65, 67, 73, 84, 88, 89, 95, 95, 106, 115, 122, 130, 147, 158, 161, 161, 166, 168, 170, 172, 186, 189, 220, 229, 233, 235, 252, 257, 259, 260], "ζ = 7/24*": [-10, 20, 24, 38, 44, 60, 67, 68, 73, 83, 89, 90, 95, 95, 105, 112, 122, 129, 148, 158, 161, 161, 166, 168, 170, 172, 186, 189, 221, 228, 233, 234, 253, 256, 259, 260], "ζ = 1/2": [9, 9, 33, 33, 53, 53, 71, 71, 76, 76, 92, 92, 95, 95, 103, 103, 126, 126, 154, 154, 161, 161, 169, 169, 169, 169, 188, 188, 225, 225, 233, 233, 255, 255, 259, 259]}}, "density_of_states": {"bin_width_cm-1": 20, "percent_of_modes": [0, 2, 10, 12, 11, 8, 8, 4, 10, 12, 6, 5, 10, 2], "percent_imaginary": 0.2}, "mean_frequency_cm-1": null, "zero_point_energy_meV_per_atom": null, "vibrational_entropy_J_per_K_mol_atoms": null, "isochoric_heat_capacity_J_per_K_mol_atoms": null}, "structure": {"cell": {"a": 4.162, "b": 13.539, "c": 11.029}, "sites": [["Ag", "4c", 0, 0.4778, 0.25], ["Sr", "4c", 0, 0.7649, 0.25], ["La", "4a", 0, 0, 0], ["Se", "4c", 0, 0.0979, 0.25], ["S", "8f", 0, 0.3621, 0.0721]], "relaxed_in": "r²SCAN+rVV10", "starting_structure": "a calculated one from the Open Quantum Materials Database"}, "ground_state": {"method": "r²SCAN+rVV10", "program": "our DFT code", "energy_above_hull_meV_per_atom": 67, "magnetic_order": "none"}, "notes_on_the_results": {"notes": ["There are imaginary modes at 1 of the 6 wavevectors that were calculated. The lowest calculated mode is 30i cm⁻¹ at the zone-boundary point q = (1, 0, 0) ≡ (0, 1, 0). It has 42% of its kinetic energy on Sr, 26% on La, 16% on S and 12% on Ag, and moves the atoms mostly along c. Sr moves furthest. So the crystal would distort at 0 K, unless zero-point motion prevents it. Heat can make such a structure stable, which harmonic phonons can't show.", "The sums over the modes don't count as values, since they need every mode to be real. With every imaginary mode, which is 0.2% of all, taken as a real one of the same size, the sums over the zone give a mean frequency of 142 cm⁻¹, a zero-point energy of 26.5 meV per atom, and at 298 K an entropy of 38.4 and a heat capacity of 23.8 J/(K·mol of atoms)."]}, "run_times": {"this_property": ["Our DFT code, r²SCAN+rVV10 single point (12 atoms, 96 k-points): 23 s on 4 vCPUs (AMD EPYC).", "Our DFT code, r²SCAN+rVV10 single point, 56 runs: from 14 s (12 atoms, 96 k-points) to 41 s (24 atoms, 48 k-points) on 16 vCPUs (AMD EPYC), summing to 26 min.", "Our DFT code, r²SCAN DFPT permittivity and Born charges with their ground state (12 atoms, 81 k-points, further k-points of its own for the field's response): 34 s on 16 vCPUs (AMD EPYC).", "phonopy, phonon spectrum and thermal properties from given force constants (12 atoms): 3 s on 4 vCPUs (AMD EPYC).", "phonopy, phonon density of states from given force constants (12 atoms): 2 s on 4 vCPUs (AMD EPYC).", "phonopy, phonon dispersion from given force constants (12 atoms): 2 s on 4 vCPUs (AMD EPYC).", "Together these used 7.0 vCPU-hours."]}}